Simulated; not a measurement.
{"formula": "NaAgPdF6", "space_group": "P-31c", "property": "spin–orbit splittings at the band edges", "method": {"name": "r²SCAN with spin–orbit coupling", "program": "dft", "known_error": "In our tests on 11 semiconductors with no atom heavier than tellurium, r²SCAN's split-off energies were typically 5% under the measured ones (in Carrier and Wei, arXiv:cond-mat/0403409), while its gaps are usually too narrow, and its spin splittings have had only one test against measurement (Sakano et al., arXiv:1205.3005)."}, "notes": ["The bands, and so the gap, were made self-consistent with spin–orbit coupling, with no atom moved.", "The crystal has an inversion, which with time reversal keeps every level twofold, so no band's spins are split.", "Coordinates of k are in the reciprocal axes of the conventional cell.", "The remaining notes are on the crystal's structure and ground state.", "r²SCAN puts Cu's and Ag's filled d levels too high, so such a compound's gap is typically 1 to 2 eV too narrow, and can close."], "values": {"r²SCAN_gap_without_the_coupling_eV": 1.17, "r²SCAN_gap_with_the_coupling_eV": 1.14, "valence_top_at": "Γ", "conduction_bottom_at": "near k = (0.67, −0.33, 0.33)", "valence_spin_splitting_meV": 0, "valence_spin_splitting_coefficient_α_eV_Å": 0, "conduction_spin_splitting_meV": 0, "conduction_spin_splitting_coefficient_α_eV_Å": 0}, "structure": {"cell": {"a": 5.595, "c": 9.365}, "sites": [["Na", "2c", "1/3", "2/3", 0.25], ["Ag", "2b", 0, 0, 0], ["Pd", "2d", "2/3", "1/3", 0.25], ["F", "12i", 0.0466, 0.3787, 0.6343]], "relaxed_in": "r²SCAN", "starting_structure": "a calculated one from the Alexandria database"}, "ground_state": {"method": "r²SCAN", "program": "dft", "energy_above_hull_meV_per_atom": 6, "magnetic_order": "none"}, "notes_on_the_results": {"notes": ["Without the coupling, neither edge is a threefold level that lies clear of the other bands, so no split-off energy is given."]}, "run_times": {"this_property": ["r²SCAN+SOC single point with band energies (18 atoms, 48 k-points, with a search for the band edges over many further k-points): 14 s on 16 vCPUs (Intel Xeon)."]}}